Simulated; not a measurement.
{"formula": "RbMnSnBr5", "space_group": "C2/c", "property": "refractive index and optical absorption", "method": {"name": "r²SCAN+U+rVV10 by independent particles, moved to HSE06's gap, without excitons, local fields, phonons or spin–orbit coupling", "program": "dft", "known_error": "We have no test on magnets, and in our tests on 54 other crystals with direct gaps over 1.2 eV, it missed the refractive index measured below the gap by 3% on average."}, "notes": ["In a magnet one shift for all transitions is crude, and those within an ion's own shell, which colour many such crystals, are missing.", "Spin–orbit coupling, which is left out, narrows the band gap by an estimated 0.07 eV, and may move the onsets by as much.", "The onsets share the error of HSE06's gap. We have no test on such magnets, and in our tests on 44 magnetic insulators of 3d metals HSE06 missed the measured gap by 0.7 eV on average.", "The remaining notes are on the crystal's structure and ground state.", "In our tests on five chlorides and bromides, the gap in r²SCAN with a U was up to 1.5 eV too narrow.", "r²SCAN+U+rVV10 can choose the wrong magnetic order, or give one to a crystal that really has none."], "structure": {"cell": {"a": 9.472, "b": 12.869, "c": 10.282, "beta": 113.13}, "sites": [["Rb", "4e", 0, 0.3557, 0.25], ["Mn", "4e", 0, 0.6845, 0.25], ["Sn", "4a", 0, 0, 0], ["Br", "4e", 0, 0.0964, 0.25], ["Br", "8f", 0.1257, 0.2099, 0.6204], ["Br", "8f", 0.1773, 0.4286, 0.9494]], "relaxed_in": "r²SCAN+U+rVV10 (U = 1.7 eV on Mn)", "starting_structure": "a calculated one from the Alexandria database"}, "values": {"refractive_index_at_long_wavelengths": 1.94, "electronic_permittivity": 3.78, "refractive_index_at_589_nm": 2.04, "refractive_index_at_589_nm_by_polarisation": {"nearly perpendicular to the bc plane": 2.01, "along b": 2.02, "at 5° from c": 2.08}, "birefringence_at_long_wavelengths": 0.058, "birefringence_at_589_nm": 0.07, "abbe_number": 13, "onset_of_direct_absorption_at_1_per_μm_eV": 3.41, "onset_above_band_gap_eV": 0.19, "onset_of_direct_absorption_at_10_per_μm_eV": 3.63, "direct_absorption_at_589_nm_per_μm": 0, "efficiency_of_an_ideal_solar_cell_0.5_μm_thick_by_direct_absorption_percent": 1.5}, "ground_state": {"method": "r²SCAN+U+rVV10", "program": "dft", "energy_above_hull_meV_per_atom": 77, "magnetic_order": "antiferromagnetic"}, "notes_on_the_results": {"notes": ["Every transition is moved up by 0.49 eV, which makes the least direct gap 3.41 eV, as in HSE06. The band gap in HSE06 is 3.22 eV, and without phonons nothing is absorbed between the two.", "The transition across r²SCAN+U+rVV10's least direct gap, at Γ, is weak: its Kane energy 2|p|²/m is 0.45 eV, as a mean over polarisations. The first transition at that point whose mean Kane energy is 1 eV or more lies 0.38 eV higher.", "Some polarisation reaches 1 per μm at 3.41 eV, and at 3.51 eV all of them do, a spread of 0.10 eV. The first polarisation lies at 3° from a and the last along b, 90° apart.", "Up to 10 eV, the mean ε₂, smoothed by 0.1 eV, has peaks of 3.9 at 4.2 eV and 5.1 at 5.9 eV."]}, "run_times": {"this_property": ["HSE06 single point with band energies (16 atoms, 18 k-points, bands at 4 k-points, spin-polarised): 70 s on 32 vCPUs (Intel Xeon).", "PBEsol+U single point (16 atoms, 9 k-points, spin-polarised): 12 s on 4 vCPUs (Intel Xeon).", "HSE06 single point (16 atoms, 18 k-points, spin-polarised): 37 s on 32 vCPUs (Intel Xeon).", "r²SCAN+U+rVV10 single point with independent-particle optics (16 atoms, 84 k-points, 181 bands, k·p interpolation between the k-points, spin-polarised): 3.2 min on 16 vCPUs (Intel Xeon).", "r²SCAN+U+rVV10 single point with independent-particle optics (16 atoms, 84 k-points, 1 k-point for the optics, 49 empty bands, spin-polarised): 2.8 min on 16 vCPUs (Intel Xeon).", "Together these used 2.6 vCPU-hours."]}}